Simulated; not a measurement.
{"material": "amorphous MgSiO₃ on monolayer MoS₂", "family": "amorphous insulators on monolayer channels", "design": {"channel": "MoS2", "host": "Si", "guest": "Mg", "share": 0.5, "nitrogen": 0}, "what": "one periodic stack of amorphous MgSiO₃ and monolayer MoS₂, with two interfaces", "formula": "Mg27Mo12H8O85S24Si27", "method": "A stack is periodic, with one perfect trigonal prismatic sheet of 12 formula units between the two faces of a film of the insulator. The film was melted and quenched alone by the learned potential PET-MAD, with every mass set to 25 u, and four hydrogens on each face, which extra anions balance (two H₂O in an oxide). Restraints kept it within 21 Å, the anions apart, and each hydrogen on an anion near its face. That potential, with D3's dispersion, laid the sheet on the film and set the stack's height. Then r²SCAN+rVV10 relaxed its atoms for up to about eight steps at Γ, and r²SCAN at one other k-point lined up the sheet and the film's middle by the potentials at their atoms. The insulator's edges are medians over 6 cells of the glass alone, which PET-MAD quenched and r²SCAN relaxed. They are from PBE0 with 1/ε∞ of exact exchange, in one snapshot of PET-MAD's zero-point and 300 K vibrations. The sheet is cut from the 2H crystal, as r²SCAN+rVV10 relaxes that. Its edges are the free sheet's in HSE06, each moved as spin–orbit coupling moves r²SCAN's. The code is our DFT code, but for the crystal, the spin–orbit shifts and the glass's ε∞, which are VASP's.", "check_against_measurements": {"summary": "This method failed its check, against 20 barriers for holes by photoemission on MoS₂ and WS₂ of one or more layers. A change of insulator was 1.31 eV off (root mean square), where 0.5 was allowed and predicting no change gives 1.28. The values were 1.0 eV off, and the worst, one each of TiO₂ and ZnO, 2.5 eV. Three changes of channel on silica were 0.95 eV off, against 0.57. Six conduction edges by internal photoemission were from 0.4 eV too low to 1.4 eV too high. These figures are from before hydrogen was tethered to the anions in the melt. The channel's gap, which the barrier for electrons subtracts, is unchecked, as are the density, the permittivity and the bonds.", "properties": {}}, "caveats": ["The barriers rest on the dipoles of the film's faces, which the potential and the assumed amount of hydrogen set, and the standard errors leave that out. The potential feels no long-range field, and nothing keeps a film unpolarised. So a stack's barriers are for the film's middle, between faces whose own can differ by 2 eV. An insulator that is grown on a sheet may meet it quite differently, and its screening of the sheet's gap isn't included.", "A stack has a gap if r²SCAN gives it over 0.3 eV at its one k-point. The others are averaged in, and the mean is unsound if they are the majority.", "By our own rule, a cell is partly crystallised if its cations' strongest Bragg peak is over half a perfect crystal's. Glassy ones have 0.15 to 0.4 of it, and some lie between.", "The hybrid's gaps of these glasses can miss those of real films by about 2 eV either way. Silica's is 9.9 eV against a measured 8.9 (Afanas'ev and Stesmans, 2000).", "The quick quench leaves defects in some films, such as molecules of water, or silicon with under four anions."], "against_photoemission": "This very pair wasn't compared. In the check's SiO₂ on monolayer MoS₂, the insulator's conduction edge over the channel's valence edge is 1.41 eV above one group's measured value. In the check's SiO₂ on multilayer MoS₂, the insulator's conduction edge over the channel's valence edge is 0.97 eV above one group's measured value. This design may miss by another amount.", "this_stack": {"electron_barrier_ev": 2.676, "hole_barrier_ev": 3.095, "r2scan_gap_at_one_k_point_ev": 2.11}, "mean_of_all_stacks": {"electron_barrier_ev": 2.913, "hole_barrier_ev": 2.859, "percent_with_a_gap": 100.0}, "partly_crystallised": false, "strongest_bragg_peak_of_the_cations": 0.196, "closest_pair_across_without_hydrogen": {"atoms": "S–O", "angstrom": 3.09}, "hydrogens_on_no_anion": 0, "oxygens_with_two_or_more_hydrogens": 0, "silicons_with_under_four_anions": 0, "quench_ps": 15.3, "structure_from_learned_potential": {"lattice_angstrom": [[11.0, 0.0, 0.0], [-5.5, 9.526, 0.0], [0.0, 0.0, 26.691]], "sites_fractional": [["Mo", 0.1927, 0.6753, 0.0618], ["S", 0.8593, 0.3419, 0.0041], ["S", 0.8613, 0.3434, 0.1208], ["Mo", 0.3586, 0.0076, 0.0626], ["S", 0.0256, 0.6742, 0.0036], ["S", 0.0262, 0.6762, 0.1199], ["Mo", 0.1929, 0.175, 0.0618], ["S", 0.8595, 0.8413, 0.0023], ["S", 0.8583, 0.842, 0.1189], ["Mo", 0.36, 0.5088, 0.0615], ["S", 0.0272, 0.1769, 0.0033], ["S", 0.0248, 0.1745, 0.1195], ["Mo", 0.5268, 0.8424, 0.0611], ["S", 0.1926, 0.5089, 0.0036], ["S", 0.193, 0.5093, 0.1197], ["Mo", 0.5265, 0.3432, 0.0628], ["S", 0.1937, 0.0089, 0.0036], ["S", 0.1915, 0.0081, 0.1203], ["Mo", 0.6931, 0.6747, 0.0607], ["S", 0.3605, 0.3414, 0.0037], ["S", 0.3587, 0.3424, 0.1203], ["Mo", 0.8592, 0.0084, 0.0605], ["S", 0.5259, 0.675, 0.0026], ["S", 0.5291, 0.6774, 0.1185], ["Mo", 0.6953, 0.1756, 0.0631], ["S", 0.3587, 0.8425, 0.0036], ["S", 0.36, 0.8412, 0.1201], ["Mo", 0.8593, 0.5083, 0.0622], ["S", 0.5286, 0.1767, 0.0067], ["S", 0.5262, 0.1751, 0.1211], ["Mo", 0.0258, 0.8417, 0.0613], ["S", 0.6923, 0.5065, 0.0038], ["S", 0.6934, 0.5106, 0.1202], ["Mo", 0.0262, 0.3426, 0.0619], ["S", 0.6928, 0.0105, 0.0029], ["S", 0.6945, 0.0072, 0.1196], ["O", 0.5166, 0.9537, 0.8477], ["Mg", 0.7731, 0.741, 0.3132], ["Mg", 0.4948, 0.7912, 0.2575], ["O", 0.8436, 0.1201, 0.4905], ["O", 0.6027, 0.8219, 0.7884], ["O", 0.314, 0.2498, 0.4758], ["O", 0.665, 0.0351, 0.7239], ["Si", 0.308, 0.2913, 0.3248], ["Mg", 0.5457, 0.0462, 0.6677], ["Mg", 0.4446, 0.5982, 0.3568], ["Si", 0.9217, 0.2725, 0.5185], ["O", 0.6663, 0.9107, 0.5421], ["Si", 0.5975, 0.8672, 0.7309], ["O", 0.0537, 0.3159, 0.6821], ["O", 0.4326, 0.0749, 0.7161], ["O", 0.1693, 0.1641, 0.2986], ["Si", 0.388, 0.3979, 0.7206], ["Si", 0.4844, 0.084, 0.848], ["Si", 0.9482, 0.4991, 0.7593], ["O", 0.9531, 0.992, 0.5432], ["O", 0.3317, 0.2877, 0.6716], ["O", 0.1328, 0.7122, 0.5697], ["O", 0.3437, 0.7991, 0.2919], ["O", 0.7427, 0.7003, 0.5919], ["Si", 0.6228, 0.0922, 0.2617], ["Mg", 0.3501, 0.6282, 0.6504], ["O", 0.5763, 0.6991, 0.3055], ["O", 0.4407, 0.7882, 0.7094], ["Mg", 0.1044, 0.4115, 0.3526], ["Si", 0.6606, 0.5433, 0.5694], ["O", 0.1246, 0.0286, 0.4265], ["Si", 0.0949, 0.3502, 0.7386], ["O", 0.0617, 0.2864, 0.5432], ["O", 0.6361, 0.1239, 0.3881], ["O", 0.0318, 0.9674, 0.2295], ["O", 0.1979, 0.9373, 0.2898], ["Si", 0.1517, 0.7776, 0.6255], ["Mg", 0.8721, 0.3926, 0.3014], ["O", 0.9848, 0.7387, 0.6368], ["Si", 0.2866, 0.1457, 0.4283], ["Mg", 0.1913, 0.0783, 0.6691], ["O", 0.9008, 0.2692, 0.3512], ["O", 0.1054, 0.501, 0.755], ["O", 0.0692, 0.5106, 0.2997], ["O", 0.7348, 0.618, 0.254], ["O", 0.3936, 0.3287, 0.8483], ["O", 0.281, 0.4178, 0.3405], ["Mg", 0.5734, 0.3801, 0.8198], ["O", 0.5048, 0.667, 0.4236], ["Mg", 0.7358, 0.1813, 0.7776], ["O", 0.6454, 0.2477, 0.6407], ["O", 0.7086, 0.8288, 0.6982], ["O", 0.242, 0.3514, 0.7547], ["O", 0.3486, 0.0569, 0.8138], ["O", 0.6631, 0.8259, 0.8838], ["O", 0.6575, 0.4508, 0.4312], ["O", 0.717, 0.5502, 0.8498], ["Si", 0.8905, 0.6596, 0.6865], ["Mg", 0.6532, 0.6306, 0.4515], ["Mg", 0.6422, 0.3547, 0.7014], ["O", 0.6166, 0.2202, 0.8238], ["O", 0.5992, 0.5238, 0.5145], ["Mg", 0.349, 0.6893, 0.4502], ["O", 0.7811, 0.8542, 0.4668], ["O", 0.2109, 0.6933, 0.6567], ["O", 0.2727, 0.4445, 0.6112], ["O", 0.9565, 0.4037, 0.4819], ["O", 0.4432, 0.5495, 0.6969], ["Mg", 0.0231, 0.7821, 0.7935], ["O", 0.974, 0.9821, 0.6613], ["O", 0.381, 0.7679, 0.5299], ["O", 0.7273, 0.5571, 0.681], ["Si", 0.8802, 0.909, 0.7103], ["O", 0.9558, 0.8405, 0.85], ["Si", 0.7671, 0.1142, 0.3591], ["Mg", 0.2414, 0.1911, 0.8085], ["O", 0.1622, 0.6851, 0.476], ["O", 0.4748, 0.8964, 0.4379], ["Si", 0.8142, 0.9656, 0.5123], ["O", 0.3514, 0.9569, 0.3676], ["O", 0.8316, 0.279, 0.5677], ["O", 0.9139, 0.7839, 0.7274], ["O", 0.2763, 0.9464, 0.5197], ["O", 0.2053, 0.8412, 0.7592], ["O", 0.8003, 0.3613, 0.746], ["O", 0.7512, 0.445, 0.3392], ["O", 0.167, 0.5261, 0.4141], ["Mg", 0.0686, 0.3427, 0.6123], ["O", 0.0606, 0.121, 0.8404], ["Si", 0.7834, 0.5303, 0.3916], ["Si", 0.6951, 0.3003, 0.583], ["O", 0.938, 0.5619, 0.4135], ["O", 0.7971, 0.0017, 0.3867], ["Mg", 0.5324, 0.5455, 0.2551], ["O", 0.9694, 0.2484, 0.7777], ["Mg", 0.9252, 0.8647, 0.5981], ["Mg", 0.5282, 0.3231, 0.4837], ["Si", 0.3508, 0.3541, 0.6134], ["Mg", 0.6365, 0.8726, 0.4261], ["O", 0.7568, 0.4698, 0.5785], ["O", 0.957, 0.9111, 0.325], ["Si", 0.3373, 0.9346, 0.3073], ["Si", 0.5166, 0.8477, 0.5715], ["O", 0.7822, 0.063, 0.8292], ["O", 0.4326, 0.1021, 0.9025], ["O", 0.907, 0.997, 0.7599], ["Si", 0.4746, 0.0248, 0.4092], ["Si", 0.9369, 0.1024, 0.8063], ["O", 0.9802, 0.596, 0.7095], ["Mg", 0.5828, 0.2996, 0.3027], ["O", 0.7916, 0.6852, 0.3858], ["Si", 0.2398, 0.79, 0.5237], ["O", 0.3445, 0.2299, 0.3745], ["O", 0.4278, 0.1237, 0.4402], ["Si", 0.0878, 0.9943, 0.2877], ["O", 0.2313, 0.9478, 0.6288], ["Si", 0.0486, 0.5392, 0.4457], ["O", 0.5011, 0.3706, 0.7491], ["O", 0.4765, 0.0845, 0.287], ["O", 0.5638, 0.2297, 0.5445], ["O", 0.2015, 0.0737, 0.7441], ["Mg", 0.3847, 0.0701, 0.5727], ["Mg", 0.7658, 0.7313, 0.875], ["O", 0.6962, 0.0441, 0.3053], ["Mg", 0.1526, 0.1695, 0.524], ["Mg", 0.2412, 0.7079, 0.729], ["Si", 0.3051, 0.0105, 0.7545], ["O", 0.2806, 0.2062, 0.5834], ["Mg", 0.9323, 0.9221, 0.3995], ["O", 0.7133, 0.2632, 0.2589], ["O", 0.4228, 0.6115, 0.2215], ["O", 0.4945, 0.967, 0.5991], ["Mg", 0.6128, 0.6524, 0.6521], ["Si", 0.6359, 0.9077, 0.8414], ["O", 0.5786, 0.9748, 0.2204], ["O", 0.5205, 0.4592, 0.6076], ["O", 0.9541, 0.5851, 0.8072], ["O", 0.4482, 0.3604, 0.2896], ["O", 0.5118, 0.735, 0.6107], ["H", 0.1411, 0.604, 0.2905], ["H", 0.7973, 0.6299, 0.227], ["H", 0.3442, 0.5698, 0.1993], ["H", 0.979, 0.0108, 0.2192], ["H", 0.4916, 0.1177, 0.9313], ["H", 0.38, 0.32, 0.8839], ["H", 0.8058, 0.5562, 0.8399], ["H", 0.0021, 0.9413, 0.8558]]}, "structure_after_r2scan": {"lattice_angstrom": [[11.0, 0.0, 0.0], [-5.5, 9.526, 0.0], [0.0, 0.0, 26.691]], "sites_fractional": [["Mo", 0.256, 0.6556, 0.0619], ["S", 0.9211, 0.3208, 0.0038], ["S", 0.9234, 0.3219, 0.1212], ["Mo", 0.4216, 0.988, 0.0631], ["S", 0.0886, 0.655, 0.0038], ["S", 0.0895, 0.655, 0.1209], ["Mo", 0.2554, 0.1548, 0.0627], ["S", 0.9225, 0.8216, 0.0033], ["S", 0.9212, 0.8207, 0.1206], ["Mo", 0.4226, 0.4885, 0.062], ["S", 0.0893, 0.1543, 0.0035], ["S", 0.0883, 0.1554, 0.1205], ["Mo", 0.5892, 0.8222, 0.0624], ["S", 0.2557, 0.4885, 0.0033], ["S", 0.2543, 0.487, 0.1196], ["Mo", 0.589, 0.3222, 0.0627], ["S", 0.255, 0.9877, 0.0045], ["S", 0.2546, 0.988, 0.1216], ["Mo", 0.7559, 0.6548, 0.0617], ["S", 0.4222, 0.3211, 0.0039], ["S", 0.4222, 0.3225, 0.1212], ["Mo", 0.922, 0.988, 0.0621], ["S", 0.5893, 0.6557, 0.0034], ["S", 0.5901, 0.6548, 0.1203], ["Mo", 0.7563, 0.1547, 0.0632], ["S", 0.4229, 0.8231, 0.0038], ["S", 0.4221, 0.8215, 0.121], ["Mo", 0.9225, 0.488, 0.0625], ["S", 0.5901, 0.1549, 0.0055], ["S", 0.5889, 0.1556, 0.1215], ["Mo", 0.0887, 0.8214, 0.0625], ["S", 0.7556, 0.4873, 0.0038], ["S", 0.7562, 0.4892, 0.121], ["Mo", 0.0882, 0.3211, 0.0616], ["S", 0.7556, 0.989, 0.004], ["S", 0.7564, 0.9876, 0.1213], ["O", 0.4988, 0.9575, 0.8487], ["Mg", 0.7588, 0.7213, 0.31], ["Mg", 0.5034, 0.8148, 0.2545], ["O", 0.8268, 0.1239, 0.49], ["O", 0.5855, 0.8253, 0.7893], ["O", 0.2905, 0.246, 0.4761], ["O", 0.6479, 0.0386, 0.7247], ["Si", 0.2915, 0.2951, 0.3249], ["Mg", 0.5255, 0.0492, 0.6688], ["Mg", 0.4385, 0.6058, 0.3548], ["Si", 0.9012, 0.2742, 0.5196], ["O", 0.6513, 0.9198, 0.5445], ["Si", 0.5807, 0.871, 0.7318], ["O", 0.0345, 0.3126, 0.6841], ["O", 0.4176, 0.0792, 0.7195], ["O", 0.1471, 0.1659, 0.302], ["Si", 0.3706, 0.4023, 0.7219], ["Si", 0.4699, 0.09, 0.8498], ["Si", 0.9298, 0.5018, 0.7596], ["O", 0.9343, 0.994, 0.5427], ["O", 0.3154, 0.2919, 0.673], ["O", 0.1208, 0.7174, 0.5711], ["O", 0.3489, 0.8243, 0.2849], ["O", 0.7241, 0.7031, 0.5922], ["Si", 0.6257, 0.1135, 0.2581], ["Mg", 0.3318, 0.6327, 0.6516], ["O", 0.5695, 0.7009, 0.3017], ["O", 0.4237, 0.7917, 0.7105], ["Mg", 0.0952, 0.4189, 0.3541], ["Si", 0.6414, 0.5461, 0.5695], ["O", 0.1083, 0.0261, 0.4217], ["Si", 0.0775, 0.3529, 0.7403], ["O", 0.04, 0.2871, 0.5454], ["O", 0.6325, 0.1313, 0.3932], ["O", 0.0273, 0.9889, 0.2258], ["O", 0.1959, 0.9552, 0.2839], ["Si", 0.1357, 0.7822, 0.6267], ["Mg", 0.8668, 0.4016, 0.3035], ["O", 0.9678, 0.7422, 0.6373], ["Si", 0.268, 0.1469, 0.4274], ["Mg", 0.1729, 0.082, 0.6708], ["O", 0.8926, 0.2775, 0.3528], ["O", 0.0874, 0.5041, 0.7552], ["O", 0.0633, 0.5218, 0.3015], ["O", 0.6881, 0.5625, 0.2519], ["O", 0.3772, 0.333, 0.8506], ["O", 0.271, 0.4282, 0.3384], ["Mg", 0.5562, 0.3836, 0.8208], ["O", 0.49, 0.6726, 0.4218], ["Mg", 0.7183, 0.1848, 0.778], ["O", 0.6225, 0.2501, 0.6407], ["O", 0.6909, 0.8323, 0.6992], ["O", 0.2253, 0.3556, 0.7564], ["O", 0.3307, 0.061, 0.8173], ["O", 0.6418, 0.827, 0.8851], ["O", 0.6416, 0.4556, 0.4309], ["O", 0.6989, 0.5507, 0.8527], ["Si", 0.8727, 0.6636, 0.6869], ["Mg", 0.6371, 0.637, 0.452], ["Mg", 0.6233, 0.3584, 0.7017], ["O", 0.6001, 0.2244, 0.8241], ["O", 0.5799, 0.5265, 0.5145], ["Mg", 0.3324, 0.6927, 0.449], ["O", 0.7559, 0.8558, 0.4674], ["O", 0.1924, 0.6975, 0.659], ["O", 0.2541, 0.4479, 0.6129], ["O", 0.9398, 0.4077, 0.4837], ["O", 0.4252, 0.5532, 0.6977], ["Mg", 0.0039, 0.7843, 0.795], ["O", 0.9559, 0.985, 0.6619], ["O", 0.3673, 0.7756, 0.529], ["O", 0.7093, 0.5613, 0.6814], ["Si", 0.8624, 0.913, 0.7111], ["O", 0.9334, 0.8416, 0.8508], ["Si", 0.7573, 0.1229, 0.3602], ["Mg", 0.2243, 0.1959, 0.811], ["O", 0.144, 0.6889, 0.4769], ["O", 0.4516, 0.8969, 0.4331], ["Si", 0.7947, 0.9689, 0.5124], ["O", 0.3586, 0.9864, 0.3595], ["O", 0.8062, 0.2774, 0.5674], ["O", 0.8963, 0.7879, 0.728], ["O", 0.2564, 0.9503, 0.5201], ["O", 0.188, 0.846, 0.7617], ["O", 0.7828, 0.3639, 0.7458], ["O", 0.7429, 0.4583, 0.3377], ["O", 0.1509, 0.5277, 0.4163], ["Mg", 0.0507, 0.3436, 0.6144], ["O", 0.042, 0.1228, 0.842], ["Si", 0.7688, 0.5343, 0.392], ["Si", 0.6727, 0.3023, 0.583], ["O", 0.9218, 0.5638, 0.4142], ["O", 0.7859, 0.0044, 0.3839], ["Mg", 0.4987, 0.5445, 0.252], ["O", 0.953, 0.2532, 0.7801], ["Mg", 0.9069, 0.8683, 0.598], ["Mg", 0.5081, 0.3253, 0.483], ["Si", 0.3325, 0.3577, 0.6146], ["Mg", 0.6206, 0.8799, 0.4238], ["O", 0.7373, 0.4723, 0.5786], ["O", 0.9417, 0.8989, 0.3184], ["Si", 0.341, 0.9599, 0.2995], ["Si", 0.4991, 0.8527, 0.5722], ["O", 0.764, 0.0651, 0.8303], ["O", 0.4311, 0.1167, 0.9056], ["O", 0.8903, 0.0024, 0.7605], ["Si", 0.464, 0.0348, 0.4066], ["Si", 0.9191, 0.1056, 0.8076], ["O", 0.9618, 0.5999, 0.7103], ["Mg", 0.5951, 0.3485, 0.2846], ["O", 0.778, 0.6899, 0.3853], ["Si", 0.2242, 0.7951, 0.524], ["O", 0.3288, 0.2426, 0.3761], ["O", 0.4101, 0.1261, 0.4389], ["Si", 0.0768, 0.0005, 0.2845], ["O", 0.2145, 0.9524, 0.6307], ["Si", 0.032, 0.5419, 0.4472], ["O", 0.4838, 0.3754, 0.7506], ["O", 0.4755, 0.1079, 0.276], ["O", 0.5413, 0.2333, 0.5445], ["O", 0.1862, 0.0796, 0.7463], ["Mg", 0.3649, 0.0739, 0.5732], ["Mg", 0.7444, 0.7324, 0.876], ["O", 0.682, 0.0615, 0.3062], ["Mg", 0.1328, 0.1725, 0.5252], ["Mg", 0.2259, 0.7139, 0.7312], ["Si", 0.2887, 0.0155, 0.7574], ["O", 0.26, 0.2096, 0.5847], ["Mg", 0.9187, 0.9218, 0.3933], ["O", 0.7222, 0.2844, 0.2543], ["O", 0.4219, 0.638, 0.2153], ["O", 0.4739, 0.9694, 0.6001], ["Mg", 0.5943, 0.6563, 0.6523], ["Si", 0.6174, 0.9105, 0.8424], ["O", 0.5988, 0.9982, 0.2172], ["O", 0.5017, 0.4624, 0.608], ["O", 0.9362, 0.5871, 0.8079], ["O", 0.4246, 0.3606, 0.2866], ["O", 0.492, 0.7378, 0.6109], ["H", 0.1333, 0.6137, 0.2903], ["H", 0.7444, 0.5771, 0.2225], ["H", 0.335, 0.6025, 0.1977], ["H", 0.9679, 0.0274, 0.2184], ["H", 0.4961, 0.1284, 0.9321], ["H", 0.3673, 0.3252, 0.8864], ["H", 0.7883, 0.5568, 0.8437], ["H", 0.9816, 0.9422, 0.8573]]}, "definitions": "The barrier for holes is the channel's valence edge less the insulator's, and that for electrons is the insulator's conduction edge less the channel's. By our own rule, the glass's valence edge passes over one filled level for every 20 anions, which in oxides usually puts it 0.2 to 0.7 eV under the highest, and with nitrogen can put it further. Its conduction edge passes over up to as many empty levels that are spread over fewer than ten atoms.", "run_times": ["r²SCAN and HSE06 on the channel in our DFT code, 2 runs (3 to 12 atoms): 8 to 30 s each on 16 vCPUs (AMD EPYC, Intel Xeon).", "melt, quench and vibrations of the glass with PET-MAD, 6 runs (120 atoms): 3,242 to 4,259 s each on 4 vCPUs (AMD EPYC).", "r²SCAN relaxation of the glass in our DFT code, 6 runs (120 atoms): 161 to 710 s each on 16 vCPUs (Intel Xeon).", "levels of the glass in our DFT code, once with HSE06 and twice with dielectric-dependent PBE0, 6 runs (120 atoms): 285 to 844 s each on 16 vCPUs (AMD EPYC, Intel Xeon).", "melt and quench of the film with PET-MAD, 16 runs (147 atoms): 1,619 to 2,814 s each on 4 vCPUs (AMD EPYC).", "relaxation of the sheet on the film with PET-MAD and D3, 16 runs (183 atoms): 581 to 711 s each on 4 vCPUs (AMD EPYC).", "r²SCAN+rVV10 relaxation of the stack in our DFT code, 16 runs (183 atoms): 52 to 337 s each on 16 vCPUs (AMD EPYC, Intel Xeon)."]}